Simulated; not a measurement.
{"formula": "Y5As3", "space_group": "P6_3/mcm", "property": "plasma frequency and Fermi velocity", "method": {"name": "r²SCAN", "program": "The DFT code and BoltzTraP2 26.3.1", "known_error": "In our tests on 28 metals, its plasma frequencies missed the measured ones by 13% in the median and were mostly too high, most of all in the magnets Fe and FeSn, at 1.7 and 2.6 times the measured."}, "notes": ["BoltzTraP2 interpolated the bands from 128 irreducible k-points. The sums over the Fermi surface are at 300 K, without spin–orbit coupling. The plasma frequency is Drude's, unscreened. All electrons are taken to have one mean free path λ, which isn't calculated. Correlations that make electrons heavier are left out.", "These are the figures of the magnetic order that is given, and can change much with that order."], "caution": "The crystal's structure or ground state is in some doubt; see the notes after the results.", "values": {"plasma_frequency_eV": 2.38, "rms_fermi_velocity_1e5_m_per_s": 2.78, "resistivity_times_mean_free_path_1e-16_ohm_m2": 25.8, "lowest_plasma_frequency_eV": 2.13, "highest_plasma_frequency_eV": 2.82, "resistivity_times_mean_free_path_along_best_axis_1e-16_ohm_m2": 19.0, "resistivity_times_mean_free_path_along_worst_axis_1e-16_ohm_m2": 31.5}, "structure": {"cell": {"a": 8.51, "c": 6.111}, "sites": [["Y", "4d", "1/3", "2/3", 0], ["Y", "6g", 0.2512, 0, 0.25], ["As", "6g", 0.6152, 0, 0.25]], "relaxed_in": "r²SCAN", "starting_structure": "a calculated one from the Open Quantum Materials Database"}, "ground_state": {"method": "r²SCAN", "program": "dft", "energy_above_hull_meV_per_atom": 105, "magnetic_order": "antiferromagnetic", "kind_of_order_is_decided_in_this_method": false}, "notes_on_the_results": {"notes": ["The plasma frequency is 2.13 eV in the ab plane and 2.82 along c, with a root mean square of 2.38. On their own k-mesh, these sums have 0.67 states per eV and atom at the Fermi level.", "The resistivity times λ is 31.5 × 10⁻¹⁶ Ω m² in the ab plane and 19.0 along c, with a harmonic mean of 25.8.", "The remaining notes are on the crystal's structure and ground state.", "Another structure of this formula, one built by analogy with a form of Y₅Sb₃, in space group Pnma, lies 6 meV per atom below the crystal.", "The magnetic order is undecided, since the lowest states are too close to rank with confidence. DFT often gives a metal weak moments that the real one lacks, so this one's may not be real."]}, "run_times": {"this_property": ["r²SCAN single point with band energies, 5 runs (16 atoms, 288 k-points, spin-polarised): from 39 s (bands at 128 k-points) to 4.4 min (bands at 320 k-points) on 16 vCPUs, summing to 8.8 min.", "BoltzTraP2, band interpolation and Boltzmann transport, 3 runs (16 atoms, 14 bands): from 3 s (128 irreducible k-points) to 4 s (60 irreducible k-points) on 4 vCPUs, summing to 11 s.", "Together these used 2.4 vCPU-hours."]}}